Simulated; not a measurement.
{"formula": "CsTiF4", "space_group": "P4/nmm", "property": "phonon spectrum", "method": {"name": "harmonic phonons by finite displacements in r²SCAN+U", "program": "The DFT code for the forces and phonopy 4.13 for the interpolation, with our own scripts for the force constants and sums", "known_error": "In our tests of r²SCAN on magnetic insulators, mostly with a U, the highest optical frequency at Γ, without any longitudinal shift, was typically 1% from the measured one and at worst 35% (17 crystals), and the entropy, which lacks the spins' part, up to 22% too low (4)."}, "notes": ["The force constants are from frozen waves at 6 distinct wavevectors, on a superlattice that is at least 12 Å across.", "The LO–TO splitting is from Born charges and ε∞ found by perturbation theory with PBEsol+U, on the crystal as relaxed in PBEsol+U, with a U of 4 eV on Ti, so the longitudinal modes and the highest frequency are less sure than the rest.", "The optical frequencies at Γ are without the shift of the longitudinal modes.", "The sums over the modes are given whether or not the crystal survives to each temperature, and leave out anharmonicity, thermal expansion and the spins' part.", "An instability between the calculated wavevectors could be missed, as could a weak one to a uniform strain.", "The Debye temperature is that of a Debye spectrum with the same mean frequency, and can lie far from the usual one, which rests on the sound waves.", "The dispersion's lines are in the reciprocal axes of the conventional cell, and run from Γ up to the wave that doubles the primitive cell. A point with * is interpolated, which is least sure for the lowest branches, and can make a real mode imaginary. At ζ = 0 the longitudinal modes have their shift for that direction.", "The remaining notes are on the crystal's structure and ground state.", "In our tests on five chlorides and bromides, the gap in r²SCAN with a U was up to 1.5 eV too narrow. We have tested no fluoride, whose gap may be several eV too narrow.", "r²SCAN+U can choose the wrong magnetic order, or give one to a crystal that really has none.", "A U can give moments to a compound with one d electron that really has none, as it does the metal SrVO₃, and VO₂, whose ions really pair."], "structure": {"origin_choice": 2, "cell": {"a": 7.994, "c": 6.478}, "sites": [["Cs", "2a", 0.75, 0.25, 0], ["Cs", "2c", 0.25, 0.25, 0.0618], ["Ti", "4e", 0, 0, 0.5], ["F", "8i", 0.25, 0.5047, 0.4389], ["F", "8j", 0.0369, 0.0369, 0.7848]], "relaxed_in": "r²SCAN+U (U = 1.4 eV on Ti)", "starting_structure": "a measured one from the Crystallography Open Database"}, "values": {"has_imaginary_modes": false, "highest_frequency_cm-1": 672, "optical_frequencies_at_gamma_cm-1": [24, 39, 39, 41, 42, 66, 66, 66, 76, 76, 81, 81, 86, 90, 91, 93, 94, 94, 95, 95, 102, 143, 143, 146, 148, 148, 151, 151, 158, 158, 159, 168, 168, 168, 185, 186, 196, 205, 211, 212, 223, 223, 240, 241, 241, 245, 245, 245, 265, 376, 376, 408, 408, 456, 456, 456, 456, 457, 463, 464, 464, 536, 536, 545, 545, 559, 567, 567, 585], "highest_longitudinal_frequency_at_gamma_cm-1": 667, "frequencies_at_zone_boundary_cm-1": {"X": [33, 33, 35, 35, 48, 48, 58, 58, 68, 68, 71, 71, 76, 76, 78, 78, 86, 86, 88, 88, 102, 102, 117, 117, 142, 142, 144, 144, 155, 155, 158, 158, 168, 168, 174, 174, 175, 175, 194, 194, 216, 216, 217, 217, 233, 233, 242, 242, 254, 254, 292, 292, 329, 329, 392, 392, 456, 456, 459, 459, 467, 467, 494, 494, 540, 540, 553, 553, 577, 577, 583, 583], "Z": [35, 38, 38, 39, 41, 44, 44, 52, 52, 63, 72, 72, 73, 73, 77, 82, 90, 90, 97, 97, 101, 103, 117, 117, 142, 142, 144, 151, 151, 152, 154, 154, 155, 161, 166, 171, 171, 173, 174, 194, 205, 209, 209, 226, 226, 239, 239, 246, 246, 256, 258, 272, 376, 376, 398, 402, 442, 448, 448, 456, 456, 456, 457, 457, 535, 564, 564, 566, 574, 574, 583, 672], "M": [37, 37, 55, 55, 57, 57, 58, 58, 63, 63, 65, 65, 66, 66, 81, 81, 82, 82, 106, 106, 117, 117, 134, 134, 140, 140, 143, 143, 151, 151, 163, 163, 166, 166, 167, 167, 179, 179, 183, 183, 218, 218, 227, 227, 240, 240, 247, 247, 292, 292, 302, 302, 317, 317, 322, 322, 463, 463, 463, 463, 481, 481, 482, 482, 545, 545, 549, 549, 589, 589, 590, 590], "R": [42, 42, 42, 42, 50, 50, 59, 59, 66, 66, 67, 67, 75, 75, 85, 85, 91, 91, 94, 94, 101, 101, 123, 123, 141, 141, 148, 148, 149, 149, 154, 154, 164, 164, 169, 169, 172, 172, 190, 190, 218, 218, 219, 219, 233, 233, 247, 247, 262, 262, 293, 293, 318, 318, 388, 388, 446, 446, 456, 456, 457, 457, 462, 462, 568, 568, 570, 570, 581, 581, 614, 614], "A": [43, 43, 52, 52, 53, 53, 54, 54, 65, 65, 65, 65, 85, 85, 87, 87, 89, 89, 96, 96, 116, 116, 134, 134, 140, 140, 142, 142, 151, 151, 155, 155, 165, 165, 171, 171, 178, 178, 186, 186, 218, 218, 225, 225, 248, 248, 252, 252, 292, 292, 306, 306, 307, 307, 316, 316, 453, 453, 454, 454, 463, 463, 463, 463, 583, 583, 584, 584, 588, 588, 592, 592]}, "dispersion_cm-1": {"(ζ, 0, 0)": {"ζ = 0": [0, 0, 0, 24, 39, 39, 41, 42, 66, 66, 70, 76, 81, 81, 81, 86, 90, 91, 93, 94, 95, 95, 98, 102, 143, 143, 146, 148, 148, 151, 158, 158, 159, 165, 168, 168, 171, 185, 186, 196, 205, 211, 212, 223, 226, 240, 241, 241, 245, 245, 265, 279, 376, 376, 408, 408, 456, 456, 456, 457, 463, 464, 464, 534, 536, 536, 545, 559, 562, 567, 567, 585], "ζ = 1/4*": [19, 21, 33, 38, 41, 45, 47, 55, 63, 67, 70, 74, 77, 78, 78, 83, 84, 90, 91, 93, 94, 97, 119, 124, 127, 138, 141, 146, 151, 155, 157, 160, 167, 167, 169, 172, 172, 182, 185, 207, 208, 208, 220, 221, 224, 241, 242, 242, 246, 248, 262, 292, 349, 379, 380, 403, 456, 456, 458, 459, 465, 465, 476, 514, 537, 544, 548, 557, 570, 572, 573, 586], "ζ = 1/2": [33, 33, 35, 35, 48, 48, 58, 58, 68, 68, 71, 71, 76, 76, 78, 78, 86, 86, 88, 88, 102, 102, 117, 117, 142, 142, 144, 144, 155, 155, 158, 158, 168, 168, 174, 174, 175, 175, 194, 194, 216, 216, 217, 217, 233, 233, 242, 242, 254, 254, 292, 292, 329, 329, 392, 392, 456, 456, 459, 459, 467, 467, 494, 494, 540, 540, 553, 553, 577, 577, 583, 583]}, "(ζ, ζ, 0)": {"ζ = 0": [0, 0, 0, 24, 39, 39, 41, 42, 66, 66, 70, 76, 81, 81, 81, 86, 90, 91, 93, 94, 95, 95, 98, 102, 143, 143, 146, 148, 148, 151, 158, 158, 159, 165, 168, 168, 171, 185, 186, 196, 205, 211, 212, 223, 226, 240, 241, 241, 245, 245, 265, 279, 376, 376, 408, 408, 456, 456, 456, 457, 463, 464, 464, 534, 536, 536, 545, 559, 562, 567, 567, 585], "ζ = 1/4*": [27, 31, 41, 42, 46, 46, 50, 62, 63, 69, 70, 71, 72, 76, 82, 83, 85, 85, 91, 93, 111, 112, 118, 120, 130, 133, 143, 147, 152, 155, 155, 157, 166, 167, 172, 176, 177, 179, 181, 201, 208, 222, 224, 227, 227, 234, 241, 246, 256, 259, 260, 290, 349, 357, 373, 375, 458, 459, 459, 462, 468, 474, 475, 505, 538, 545, 548, 556, 575, 578, 578, 589], "ζ = 1/2": [37, 37, 55, 55, 57, 57, 58, 58, 63, 63, 65, 65, 66, 66, 81, 81, 82, 82, 106, 106, 117, 117, 134, 134, 140, 140, 143, 143, 151, 151, 163, 163, 166, 166, 167, 167, 179, 179, 183, 183, 218, 218, 227, 227, 240, 240, 247, 247, 292, 292, 302, 302, 317, 317, 322, 322, 463, 463, 463, 463, 481, 481, 482, 482, 545, 545, 549, 549, 589, 589, 590, 590]}, "(0, 0, ζ)": {"ζ = 0": [0, 0, 0, 24, 39, 39, 42, 45, 66, 66, 66, 76, 76, 81, 81, 90, 91, 93, 94, 94, 95, 95, 102, 120, 143, 143, 146, 148, 148, 151, 151, 158, 158, 159, 168, 168, 168, 185, 186, 196, 205, 211, 212, 223, 223, 240, 241, 241, 245, 245, 245, 268, 376, 376, 408, 414, 456, 456, 456, 456, 457, 463, 464, 464, 536, 536, 545, 545, 567, 567, 585, 667], "ζ = 1/4*": [24, 24, 29, 40, 40, 41, 42, 51, 61, 61, 65, 73, 73, 78, 78, 86, 91, 91, 95, 96, 96, 107, 107, 117, 143, 143, 146, 150, 151, 151, 151, 156, 156, 163, 169, 169, 171, 173, 179, 195, 205, 210, 211, 225, 225, 240, 240, 245, 245, 249, 252, 270, 376, 376, 403, 408, 450, 454, 454, 456, 456, 456, 457, 457, 536, 552, 559, 559, 567, 567, 584, 669], "ζ = 1/2": [35, 38, 38, 39, 41, 44, 44, 52, 52, 63, 72, 72, 73, 73, 77, 82, 90, 90, 97, 97, 101, 103, 117, 117, 142, 142, 144, 151, 151, 152, 154, 154, 155, 161, 166, 171, 171, 173, 174, 194, 205, 209, 209, 226, 226, 239, 239, 246, 246, 256, 258, 272, 376, 376, 398, 402, 442, 448, 448, 456, 456, 456, 457, 457, 535, 564, 564, 566, 574, 574, 583, 672]}}, "density_of_states": {"bin_width_cm-1": 40, "percent_of_modes": [3, 17, 12, 12, 11, 8, 7, 2, 2, 3, 0, 11, 1, 3, 8, 1, 0]}, "mean_frequency_cm-1": 236, "mean_frequency_by_element_cm-1": {"Cs": 61, "Ti": 315, "F": 260}, "debye_temperature_of_the_mean_frequency_K": 453, "widest_gap_cm-1": 28, "branch_groups": [{"branches": 56, "range_cm-1": [0, 414], "kinetic_energy_percent": {"F": 63, "Cs": 21, "Ti": 16}}, {"branches": 16, "range_cm-1": [442, 672], "kinetic_energy_percent": {"F": 80, "Ti": 19}}], "zero_point_energy_meV_per_atom": 43.9, "vibrational_free_energy_meV_per_atom": {"50 K": 43, "100 K": 39, "200 K": 21, "298 K": -7, "600 K": -131, "1000 K": -354}, "vibrational_entropy_J_per_K_mol_atoms": {"50 K": 4.5, "100 K": 11.5, "200 K": 22.7, "298 K": 30.9, "600 K": 47.0, "1000 K": 59.4}, "isochoric_heat_capacity_J_per_K_mol_atoms": {"50 K": 7.2, "100 K": 13.2, "200 K": 19.1, "298 K": 21.7, "600 K": 24.0, "1000 K": 24.6}, "isochoric_specific_heat_at_298_K_J_per_g_K": 0.506, "mean_on_site_force_constant_N_per_m": {"Cs": 34, "Ti": 356, "F": 107}, "rms_displacement_along_one_axis_at_298_K_Å": {"Cs": 0.145, "Ti": 0.087, "F": 0.146}, "rms_displacement_along_one_axis_at_0_K_Å": {"Cs": 0.049, "Ti": 0.042, "F": 0.073}, "rms_displacement_by_axis_at_298_K_Å": {"Cs": {"c": 0.161, "perpendicular to c": 0.136}, "Ti": {"c": 0.095, "perpendicular to c": 0.083}, "F": {"c": 0.14, "perpendicular to c": 0.149}}}, "ground_state": {"method": "r²SCAN+U", "program": "dft", "energy_above_hull_meV_per_atom": 0, "magnetic_order": "antiferromagnetic"}, "notes_on_the_results": {"notes": ["The zone's boundary is listed only where a wave doubles the cell. The softest mode there has 80% of its kinetic energy on Cs and 14% on F, and moves the atoms mostly perpendicular to c. Cs moves furthest.", "The forces are those of its calculated antiferromagnetic order at 0 K."]}, "run_times": {"this_property": ["r²SCAN+U single point, 56 runs (spin-polarised): from 18 s (24 atoms, 64 k-points) to 2.1 min (48 atoms, 32 k-points) on 16 vCPUs (AMD EPYC), summing to 78 min.", "PBEsol+U single point, 4 runs (24 atoms, spin-polarised): from 8 s (3×3×3 k-mesh, light settings) to 54 s (24 k-points) on 4 vCPUs, summing to 1.9 min.", "PBEsol+U single point (24 atoms, 96 k-points, spin-polarised): 15 s on 16 vCPUs (Intel Xeon).", "PBEsol+U search for the lowest filling of the orbitals, 2 runs (24 atoms, 8 k-points, spin-polarised, light settings): 22 s to 1.9 min each on 4 vCPUs.", "PBEsol+U relaxation (24 atoms, 24 k-points, spin-polarised, 5 steps): 24 s on 4 vCPUs (AMD EPYC 9R45).", "PBEsol+U single point with band energies, 2 runs (24 atoms, 96 k-points, spin-polarised): 24 s (bands at 4 k-points) and 88 s (bands at 36 k-points) on 4 vCPUs (Intel Xeon).", "PBEsol+U DFPT permittivity and Born charges with their ground state (24 atoms, 24 k-points, spin-polarised): 4.8 min on 4 vCPUs (AMD EPYC 9R45).", "phonopy, phonon spectrum and thermal properties from given force constants (24 atoms): 3 s on 4 vCPUs (AMD EPYC).", "phonopy, phonon density of states from given force constants (24 atoms): 2 s on 4 vCPUs (AMD EPYC).", "phonopy, phonon dispersion from given force constants (24 atoms): 1 s on 4 vCPUs (AMD EPYC).", "Together these used 22 vCPU-hours."]}}